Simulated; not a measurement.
{"formula": "Cu3SbSe4", "space_group": "I-42m", "property": "the elastic constants, and the bulk, shear and Young's moduli", "method": {"name": "small strains, starting from the crystal as relaxed in r²SCAN+rVV10", "program": "our DFT code", "run_in": "r²SCAN+rVV10", "as_run": ["Our DFT code strained the relaxed crystal, in r²SCAN+rVV10."], "in_general": "The cell is strained slightly along each independent direction, its atoms are relaxed, and the elastic constants are read from the stresses, in the ground state's own method and magnetic order. The moduli are Hill's means for a dense polycrystal at 0 K. They say how a perfect crystal gives at first, and nothing of when it yields or breaks. Our DFT code, VASP or ABINIT gives the forces and stresses, and our own scripts fit the constants to them. Outside our DFT code they also relax the atoms, and they correct VASP's stress for its cutoff."}, "notes": ["Our DFT code strained the relaxed crystal, in r²SCAN+rVV10."], "values": {"bulk_modulus_in_GPa": 69, "shear_modulus_in_GPa": 23, "Young's_modulus_in_GPa": 63}, "structure": {"cell": {"a": 5.637, "c": 11.226}, "sites": [["Cu", "2a", 0, 0, 0], ["Cu", "4d", 0, 0.5, 0.25], ["Sb", "2b", 0, 0, 0.5], ["Se", "8i", 0.2336, 0.2336, 0.1339]], "relaxed_in": "r²SCAN+rVV10", "starting_structure": "a measured one from the Crystallography Open Database"}, "notes_on_the_results": {"notes": ["Elastic constants in GPa (atoms relaxed under strains of about 2%, x along a and y in the plane of a and b): C₁₁ = 88.7, C₁₂ = 59.4, C₁₃ = 59.1, C₃₃ = 87.4, C₄₄ = 32.6, C₆₆ = 30.8.", "A polycrystal, by Hill's mean: bulk modulus 68.9 GPa, shear modulus 23.3 GPa, Young's modulus 62.8 GPa, Poisson's ratio 0.35."]}, "run_times": {"this_calculation": ["Our DFT code, r²SCAN+rVV10 relaxation in a fixed cell for the elastic constants, 4 runs (8 atoms, 12×12×12 k-mesh): from 2.0 min (5 steps) to 12 min (6 steps) on 16 vCPUs, summing to 29 min."]}}